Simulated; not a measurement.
{"material": "amorphous WO₃", "defect": "interstitial Na", "method": "These results are calculated by density functional theory, in the hybrid HSE06 unless a key names another functional. The film is modelled by 6 periodic cells, with no surface, which were chosen from 7 for a low energy and a wide gap. First the learned potential PET-MAD-S 1.6 quenched them from the melt at about 70 K/ps, with springs to keep hot anions from pairing. r²SCAN then aged each by keeping whichever of over 100 local disturbances lowered it, and r²SCAN+rVV10 relaxed it to zero stress. Plain r²SCAN then relaxed its atoms once more. Each site is a random hollow of a cell. The film only relaxes about the defect, and isn't melted or annealed with it, so an impurity that was there during growth may be bonded otherwise. The search can move the defect by a bond or more, and to another place at each charge. Our plane-wave PAW DFT code relaxed each charge at fixed volume and spin, first in r²SCAN (500 eV) from distorted starts and from the neighbouring charges' structures, and then in HSE06 (450 eV) from the best of those, at Γ. Spin–orbit coupling and zero-point motion are left out. Charged cells have Kumagai and Oba's correction, and vertical levels that of Gake et al., both in our own code, with the film's dielectric constants from perturbation theory in r²SCAN, at Γ in one to three of its cells.", "known_error": "In our tests, mostly on vacancies, H and main-group guests in oxides and nitrides, a site's thermodynamic level in HSE06 moved by 0.05 eV in VASP at the same structures (root mean square), by 0.2 in a cell four times as large, and by 0.2 with 60% more starts, which moved a mean of six sites by 0.1. Most hardly moved, and a few by 1 eV or more. Those starts moved HSE06's vertical levels by 0.4 eV, and formation energies in both HSE06 and r²SCAN by 0.2, apart from two sites in Si₃N₄. Where we compared them, HSE06's gaps of such cells lay from about 1.5 eV under measured ones (SiO₂ and AlN) to about 1 over (Nb₂O₅), so whether a level near an edge is in a real film's gap isn't settled.", "check_against_measurements": "In HSE06, eleven vertical levels in amorphous oxides were 0.9 eV from measured absorption, photoemission and detrapping energies (root mean square), which misses our bar of 0.6, though an absorption also has the attraction that these leave out. The error in a change was 1.2 eV, against 2.1 for predicting none. HSE06's thermodynamic levels in two silicate glasses failed against redox potentials in melts: under 80% of pairs were in order, and changes were worse than predicting none. A melt compensates each charge and these cells don't, and the errors follow the defect's charge, by about 1 eV for each unit.", "definitions": "A level is the Fermi level at which two relaxed charges are equal in energy, whatever barrier lies between them. A vertical level keeps the atoms of its first charge, and has no attraction between electron and hole. Each method's edges are its own highest filled and lowest empty levels of the same cell with nothing added. They can be tail states, and they and the film's own traps can lie on the miscoordinated atoms that a fast quench leaves. U is the level at which a charge gains an electron less that at which it loses one. It is given only at sites where every carrier is on or beside the defect, and the spin on the Na changes in both steps with no bond between anions made or broken, so its mean needn't be the difference of the mean levels. A carrier counts as spread if under about half of it lies in a sphere of 15 atoms' volume. So small a cell can't hold a shallow, hydrogen-like state. A state with no unpaired electron is spin-restricted. Each method has its own state of each charge, which is the lowest that it found, except that one with a spread carrier has to be 0.7 eV lower to count, and one with a carrier trapped elsewhere 0.5 eV. Charges that weren't tried can be lower, as the film itself can trap further carriers. A bond is any contact within 0.45 Å of the covalent radii's sum that no third atom bridges at over 80°. Formation energies have the Fermi level at the method's own valence edge, and exchange atoms with bcc Na. They leave out what the glass itself gained, where undoing the defect shows a gain. If the Na held all the change, its formal valence would be the charge. An atom's spin or share is that in its Voronoi cell.", "charges_tried": ["+1", "0"], "site": "6 of 6", "place_angstrom": [3.45, 4.91, 8.94], "the_host_cells_atoms_by_number_of_bonds_in_r2scan": {"O": {"1": 21, "2": 57, "3": 3}, "W": {"4": 4, "5": 10, "6": 13}}, "structure_before_relaxing_made_from_the_r2scan_host": {"lattice_angstrom": [[12.818, -0.626, 0.386], [-0.634, 13.418, -0.146], [0.397, -0.143, 13.068]], "positions_angstrom": {"O1": [1.51, 5.16, 4.54], "O2": [4.55, 10.48, 3.05], "O3": [9.74, 9.79, 2.03], "O4": [10.99, 12.22, 1.37], "O5": [0.11, 6.34, 6.6], "O6": [12.67, 10.28, 1.4], "O7": [3.08, 13.55, 7.87], "O8": [0.74, 8.16, 2.77], "O9": [7.07, 10.0, 2.17], "O10": [9.64, 12.09, 12.38], "O11": [1.46, 9.26, 10.87], "O12": [0.06, 8.62, 5.39], "O13": [5.07, 10.85, 0.42], "O14": [7.03, 4.53, 1.47], "O15": [9.37, 3.43, 2.21], "O16": [4.3, 1.3, 5.7], "O17": [1.73, 8.74, 7.62], "O18": [1.25, 0.39, 7.02], "O19": [3.68, 3.66, 4.48], "O20": [5.0, 13.12, 2.47], "O21": [11.99, 0.79, 12.95], "O22": [4.02, 8.7, 11.58], "O23": [7.78, 6.25, 3.57], "O24": [12.68, 12.21, 3.57], "O25": [4.4, 11.35, 11.08], "O26": [12.05, 1.22, 8.35], "O27": [1.98, 10.83, 3.9], "O28": [2.11, 11.34, 6.67], "O29": [3.83, 9.26, 5.94], "O30": [6.47, 2.17, 0.2], "O31": [-1.19, 9.17, 7.66], "O32": [0.16, 3.59, 6.24], "O33": [1.64, 0.34, 9.79], "O34": [12.13, 8.07, 13.01], "O35": [10.97, 7.43, 2.47], "O36": [5.68, 8.25, 3.86], "O37": [4.65, 11.35, 7.49], "O38": [1.65, 1.95, 4.9], "O39": [4.26, 2.11, 2.54], "O40": [10.07, 9.41, 12.48], "O41": [11.84, 9.55, 3.78], "O42": [2.25, 11.33, 9.26], "O43": [6.48, 0.33, 7.08], "O44": [8.61, 3.79, -0.59], "O45": [3.12, 0.14, 3.64], "O46": [8.27, 9.63, 4.52], "O47": [7.62, 7.46, 6.26], "O48": [11.5, 10.67, 6.2], "O49": [10.76, 1.0, 2.56], "O50": [3.85, 9.32, 8.99], "O51": [3.88, 8.53, 1.45], "O52": [2.83, 11.77, 1.5], "O53": [11.77, -0.79, 10.61], "O54": [11.85, 0.47, 5.69], "O55": [2.2, 6.17, 1.03], "O56": [5.01, 5.5, 3.34], "O57": [4.21, 12.28, 4.95], "O58": [10.28, 10.19, 9.89], "O59": [10.66, 4.45, 6.4], "O60": [8.38, 12.39, 1.83], "O61": [3.65, 6.07, 6.01], "O62": [10.01, 11.61, 3.8], "O63": [8.9, 14.14, 9.65], "O64": [2.97, 7.12, 3.47], "O65": [6.19, 7.43, 1.42], "O66": [2.41, 10.97, 12.31], "O67": [12.0, 5.85, 4.47], "O68": [-0.27, 11.7, 8.21], "O69": [11.75, 3.27, 4.19], "O70": [9.22, 2.01, 4.72], "O71": [12.84, 6.61, 9.52], "O72": [7.07, 1.95, 2.59], "O73": [10.3, 7.69, 5.16], "O74": [7.84, -1.38, 4.37], "O75": [8.83, 7.29, 0.8], "O76": [4.69, 13.44, 13.09], "O77": [9.98, 12.03, 7.99], "O78": [1.44, 8.76, 0.42], "O79": [9.42, 1.2, 13.67], "O80": [9.31, 9.51, 7.31], "O81": [12.42, 10.51, 11.88], "W82": [10.42, 0.08, 0.76], "W83": [8.84, 8.55, 5.81], "W84": [10.17, 8.3, 1.12], "W85": [11.03, 10.37, 7.79], "W86": [3.24, 5.53, 4.47], "W87": [8.04, 2.96, 0.77], "W88": [10.68, 10.76, 11.52], "W89": [5.53, 9.05, 2.37], "W90": [1.42, 12.69, 8.39], "W91": [2.29, 7.68, 1.8], "W92": [10.35, 13.43, 9.11], "W93": [3.25, 9.88, 10.64], "W94": [4.38, 12.97, 6.67], "W95": [8.23, 11.22, 3.16], "W96": [5.67, 1.24, 1.8], "W97": [0.79, 9.82, 12.6], "W98": [4.19, 11.71, 12.94], "W99": [12.21, 4.47, 5.7], "W100": [10.27, 2.46, 3.47], "W101": [3.35, 1.84, 4.35], "W102": [12.07, 7.75, 4.24], "W103": [3.25, 11.8, 3.35], "W104": [0.23, 1.73, 6.3], "W105": [11.56, 11.19, 2.84], "W106": [6.52, 5.95, 2.47], "W107": [3.18, 10.04, 7.29], "W108": [0.15, 7.91, 7.59], "Na109": [3.45, 4.91, 8.94]}}, "gap_in_hse06_ev": 3.77, "gap_in_r2scan_ev": 2.73, "levels": [{"charges": "+1/0", "above_valence_edge_in_hse06_ev": 3.34, "below_conduction_edge_in_hse06_ev": 0.43, "above_valence_edge_in_r2scan_ev": 2.58, "notes_on_hse06": ["Here a carrier lies mainly on the film's atoms beyond the defect's first neighbours at charge 0, in a trap that the film has anyway or that the defect made."]}], "states_in_hse06": [{"charge": "+1", "unpaired_electrons": 0, "lowest_of_the_charges_tried_at_fermi_levels": "below 3.34 eV", "formation_energy_in_r2scan_ev": -5.67, "correction_included_in_hse06_ev": 0.17, "bonds_of_the_added_Na": "O at 2.22, O at 2.27, O at 2.31, O at 2.40 Å", "unpaired_electrons_tried_in_either_method": [0], "starts": {"HSE06": 1, "r²SCAN": 8}, "largest_force_ev_per_angstrom": 0.016, "relaxed_positions_of_atoms_that_moved_over_0.15_angstrom": {"O23": [7.7, 6.09, 3.6], "O29": [3.91, 9.23, 6.09], "O55": [2.25, 6.23, 0.84], "O61": [3.75, 6.04, 5.9], "O64": [2.96, 6.98, 3.34], "Na109": [5.45, 7.5, 6.23]}}, {"charge": "0", "unpaired_electrons": 1, "carriers": "some trapped elsewhere in the film", "lowest_of_the_charges_tried_at_fermi_levels": "above 3.34 eV", "formation_energy_in_r2scan_ev": -3.09, "bonds_of_the_added_Na": "O at 2.23, O at 2.26, O at 2.31, O at 2.34 Å", "atoms_with_most_spin": [{"atom": "W91", "spin": 0.45, "from_the_added_atom_angstrom": 5.6, "bonds": "O at 1.68, O at 1.91, O at 1.92, O at 1.92, O at 1.95 Å"}, {"atom": "W97", "spin": 0.18, "from_the_added_atom_angstrom": 8.2, "bonds": "O at 1.80, O at 1.81, O at 1.87, O at 1.95, O at 2.01, O at 2.11 Å"}], "unpaired_electrons_tried_in_either_method": [1], "starts": {"HSE06": 2, "r²SCAN": 14}, "largest_force_ev_per_angstrom": 0.021, "relaxed_positions_of_atoms_that_moved_over_0.15_angstrom": {"O13": [5.13, 11.07, 0.31], "O19": [3.53, 3.62, 4.38], "O23": [7.8, 6.08, 3.67], "O29": [3.92, 9.26, 6.11], "O36": [5.6, 8.23, 4.02], "O55": [2.19, 6.23, 0.78], "O56": [5.08, 5.35, 3.42], "O64": [3.03, 6.93, 3.33], "O65": [6.22, 7.34, 1.62], "O76": [4.54, 13.57, 13.08], "W89": [5.5, 8.97, 2.5], "W106": [6.56, 5.81, 2.54], "Na109": [5.44, 7.52, 6.25]}}]}